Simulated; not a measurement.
{"formula": "Cs2Cd3Te4", "space_group": "Ibam", "property": "a U for most anions' p and metals' d shells, and the gap", "method": {"name": "ACBN0, starting from the crystal as relaxed in r²SCAN+rVV10", "program": "Octopus 16.4; Quantum ESPRESSO 7.5", "run_in": "PBEsol+U by ACBN0", "as_run": ["Octopus calculated a U, less its J, for each shell below, from its own orbitals and occupations by ACBN0, self-consistently in PBEsol, without spin or spin–orbit coupling and with no atom moved."], "by_quantity": ["band gap: PBEsol with ACBN0's U's"], "in_general": "ACBN0 gives most anions' p shells and most metals' filled or filling d shells a U, from their Hartree–Fock energy, self-consistently in PBEsol without spin–orbit coupling. Its orbitals aren't orthogonalised, which can change gaps by 1 eV. A magnet starts from its ground state's order, and its orbitals' states aren't searched. On 67 crystals, four magnetic, our tests missed measured gaps by 0.5 eV on average, and by up to 2.4. Octopus calculates the U's and the bands, and Quantum ESPRESSO checks the gap with the same U's. Our own scripts read the gaps from them."}, "notes": ["Octopus calculated a U, less its J, for each shell below, from its own orbitals and occupations by ACBN0, self-consistently in PBEsol, without spin or spin–orbit coupling and with no atom moved.", "The band edges were sought on the k-mesh, and at the ground state's own edges and nearest valleys."], "structure": {"cell": {"a": 6.716, "b": 13.124, "c": 15.493}, "sites": [["Cs", "8j", 0.2309, 0.3779, 0], ["Cd", "4a", 0, 0, 0.25], ["Cd", "8g", 0, 0.2719, 0.25], ["Te", "16k", 0.2267, 0.8699, 0.3595]], "relaxed_in": "r²SCAN+rVV10", "starting_structure": "a measured one from the Crystallography Open Database"}, "values": {"band_gap_by_ACBN0_in_eV": 2.47, "mean_U_of_the_most_electronegative_anion's_p_shell_by_ACBN0_in_eV": 3.4}, "notes_on_the_results": {"notes": ["Hubbard U: Cd1 4d 14.82, Cd2 4d 14.83 and Te 5p 3.41 eV. No other shell gets one. A state counts towards a U by its share on that shell, so the U is smaller, often by half, where the shell's band mixes with another.", "Band gap: those U's give 2.47 eV (Quantum ESPRESSO, which checks it, gives 2.47 eV). It is direct. In plain PBEsol, on the same structure, the gap is 1.57 eV."]}, "run_times": {"this_calculation": ["Octopus, PBEsol ACBN0 self-consistent DFT+U ground state with a second run without U (18 atoms, 2×2×2 k-mesh, 40×64×64 real-space grid): 79 min on 32 vCPUs (AMD EPYC)."]}}